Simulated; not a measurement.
{"formula": "SnTeS4", "space_group": "P2/m", "property": "spin–orbit splittings at the band edges", "method": {"name": "r²SCAN with spin–orbit coupling", "program": "dft", "known_error": "In our tests on 11 semiconductors with no atom heavier than tellurium, r²SCAN's split-off energies were typically 5% under the measured ones (in Carrier and Wei, arXiv:cond-mat/0403409), while its gaps are usually too narrow, and its spin splittings have had only one test against measurement (Sakano et al., arXiv:1205.3005)."}, "notes": ["The bands, and so the gap, were made self-consistent with spin–orbit coupling, with no atom moved.", "The crystal has an inversion, which with time reversal keeps every level twofold, so no band's spins are split.", "Coordinates of k are in the reciprocal axes of the conventional cell.", "The remaining notes are on the crystal's structure and ground state.", "Without spin–orbit coupling, a narrow gap in r²SCAN+rVV10 of a compound of Sb, Te, Hg or Tl can be too wide as well as too narrow."], "values": {"r²SCAN_gap_without_the_coupling_eV": 0.89, "r²SCAN_gap_with_the_coupling_eV": 0.89, "valence_top_at": "near k = (0, 0.37, 0.5)", "conduction_bottom_at": "near k = (0.48, 0.5, −0.31)", "valence_spin_splitting_meV": 0, "valence_spin_splitting_coefficient_α_eV_Å": 0, "conduction_spin_splitting_meV": 0, "conduction_spin_splitting_coefficient_α_eV_Å": 0}, "structure": {"cell": {"a": 6.479, "b": 3.724, "c": 5.955, "beta": 89.96}, "sites": [["Sn", "1a", 0, 0, 0], ["Te", "1e", 0.5, 0.5, 0], ["S", "2m", 0.3214, 0, 0.2563], ["S", "2n", 0.1561, 0.5, 0.7513]], "relaxed_in": "r²SCAN+rVV10", "starting_structure": "a calculated one from the Open Quantum Materials Database"}, "ground_state": {"method": "r²SCAN+rVV10", "program": "dft", "energy_above_hull_meV_per_atom": 57, "magnetic_order": "none"}, "notes_on_the_results": {"notes": ["Without the coupling, neither edge is a threefold level that lies clear of the other bands, so no split-off energy is given."]}, "run_times": {"this_property": ["r²SCAN single point, 2 runs (6 atoms): 6 s (60 k-points) and 12 s (280 k-points) on 4 vCPUs (AMD EPYC).", "r²SCAN single point with band energies, 3 runs (6 atoms, 60 k-points): from 7 s (bands at 25 k-points) to 14 s (bands at 140 k-points) on 4 vCPUs (AMD EPYC), summing to 30 s.", "r²SCAN+SOC single point with band energies (6 atoms, 60 k-points, with a search for the band edges over many further k-points): 7 s on 16 vCPUs (AMD EPYC).", "Together these used 5.1 vCPU-minutes."]}}